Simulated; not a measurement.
{"formula": "BaLu2S4", "space_group": "Pnma", "property": "band gap under pressure", "method": {"name": "r²SCAN, from cells of slightly less and more volume with the shape and atoms relaxed, at 0 K", "program": "dft", "known_error": "In our tests of r²SCAN on nine mostly stiff crystals without moments, the gap's dE/d ln V was on average 1.0 eV from the measured one and its dE/dP 7 meV per GPa, though a soft crystal's error per GPa can be many times that."}, "notes": ["The remaining notes are on the crystal's structure and ground state.", "The gap in r²SCAN is typically 20 to 30% too narrow, by our tests."], "values": {"gap_slope_with_pressure_meV_per_GPa": -43.5, "gap_slope_with_log_volume_eV": 2.97, "least_direct_gap_slope_with_log_volume_eV": 2.97, "hydrostatic_bulk_modulus_GPa": 68.2}, "structure": {"cell": {"a": 12.17, "b": 3.959, "c": 14.304}, "sites": [["Ba", "4c", 0.241, 0.25, 0.1631], ["Lu", "4c", 0.064, 0.25, 0.3914], ["Lu", "4c", 0.0794, 0.25, 0.8994], ["S", "4c", 0.0819, 0.25, 0.5756], ["S", "4c", 0.2941, 0.25, 0.8426], ["S", "4c", 0.3787, 0.25, 0.5235], ["S", "4c", 0.4757, 0.25, 0.2833]], "relaxed_in": "r²SCAN", "starting_structure": "a measured one from the Crystallography Open Database"}, "ground_state": {"method": "r²SCAN", "program": "dft", "energy_above_hull_meV_per_atom": 0, "band_gap_eV": 2.03, "magnetic_order": "none"}, "notes_on_the_results": {"notes": ["With 2% less and more volume (steps of 0.02 in ln V), and the shape and atoms relaxed, the pressure changes by +1.42 and −1.31 GPa, which is a bulk modulus of 68.2 GPa. Each 1% of volume changes a by 0.39%, b by 0.32% and c by 0.29%.", "The r²SCAN gap changes by −61 meV when squeezed and by +58 meV when stretched, so dE/d ln V is 2.97 eV and dE/dP is −43.5 meV per GPa.", "The gap stays direct, so the least direct gap has nearly the same slope."]}, "run_times": {"this_property": ["r²SCAN relaxation in a fixed cell, 6 runs (28 atoms, 56 k-points): from 38 s (3 steps) to 87 s (5 steps) on 16 vCPUs (Intel Xeon), summing to 6.1 min.", "r²SCAN single point with band energies, 3 runs (28 atoms, 12 k-points, bands at 27 k-points): 17 to 27 s each on 16 vCPUs (Intel Xeon), summing to 67 s.", "Together these used 1.9 vCPU-hours."]}}